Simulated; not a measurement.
{"material": "amorphous SiO₂/largely crystalline HfO₂ with an oxide layer of 75% Li and 25% Al", "family": "dipole layers between amorphous silica and largely crystalline hafnia", "design": {"dopant": "Al", "codopant": "Li", "share": 75}, "added_cations_1e14_per_cm2": {"Al": 1.81, "Li": 5.44}, "method": "Learned potentials made this structure. NEP89 quenched the two films, and PET-MAD relaxed them, and then, with every mass set to 25 u, melted the middle of the stack at 5000 K, held it at 3200 K for 4.5 ps, cooled it to 1400 K in 9 ps and then to 100 K, and relaxed it. r²SCAN at 500 eV (PAW, Γ point, dipole correction) then relaxed it for up to 12 steps, towards 0.12 eV/Å. Atoms tagged 0 stayed where the potentials put them, and those tagged 2 moved as one body. The undoped stacks' and crystalline oxides' values were calculated beforehand in the DFT code, with the same PAW files. A threshold shift is the vacuum step of a blank, which is the same stack with a layer of HfO₂, less this stack's.", "check_against_measurements": "This method missed its check: for six elements, differences between mean shifts were 0.32 V off, where 0.25 was allowed and predicting no change gives 0.44. That supports a large change's direction, and not its size. The other quantities are unchecked. Measured with Al alone, in other stacks: +40 mV for each 10¹⁴/cm² (Suarez-Segovia et al., IEEE Electron Device Letters), and +0.12 V for 0.56 nm of its oxide (Zheng et al., IEEE Transactions on Electron Devices, 2022). No measured shift was compared for Li.", "limits": "There is no silicon channel, gate metal or fixed charge, and the layer was put at the interface by hand. The potentials have no explicit long-range electrostatics. PET-MAD's energies favour large dipoles more than r²SCAN's do, so it probably exaggerates differences between layers. The slab's free faces can set its gap. The melt's height is fixed by an assumed volume for each oxide, which the added thickness mostly repeats.", "note": "This is one small glass. Its step scatters from glass to glass by 0.6 to 1.2 V, depending on the layer, so only the mean of many is a prediction. A state's shares are as the DFT code divides it among the atoms, and another division would give other shares.", "zero_of_the_shifts": "The blank only adds HfO₂ to HfO₂, which should shift nothing, yet its vacuum step lies 0.26 ± 0.05 V from that of the stack with no layer, for an unknown cause. So the zero of these shifts is unsure by about that much, and those from the blank were mostly more negative than the measured ones.", "threshold_shift_of_all_cells_V": {"mean": -0.633, "standard_error": 0.081, "cells": 126, "mean_from_the_stack_with_no_layer": -0.372}, "r2SCAN": {"vacuum_step_hafnia_less_silica_eV": -2.729, "slab_gap_eV": 2.0, "highest_filled_state_shares": {"Si": 0.05, "O": 0.93, "Hf": 0.0, "Li": 0.01, "Al": 0.0}, "lowest_empty_state_shares": {"Si": 0.0, "O": 0.39, "Hf": 0.6, "Li": 0.0, "Al": 0.0}, "threshold_shift_V": 1.768, "largest_force_left_eV_per_angstrom": 0.053, "dopants": {"Al": {"effective_coordination_number": 3.96, "oxygen_bond_angstrom": 1.762, "share_of_its_oxygens_on_Si": 0.5, "share_of_its_oxygens_on_Hf": 0.5}, "Li": {"effective_coordination_number": 2.86, "oxygen_bond_angstrom": 1.945, "share_of_its_oxygens_on_Si": 0.73, "share_of_its_oxygens_on_Hf": 0.27}}, "Si_O_Si_bridges": 43, "oxygens_on_one_Si": 10, "O_O_bonds": 0}, "structure_from_the_learned_potentials": {"cell_angstrom": [10.5, 10.5, 27.0], "elements": "Si O Si O O Si Si O Si O O O O Si O Si O O O O Si O Si O O Si Si Si O O O O Si O O Si O O O Si O O O Si O Si O O O O O O O Si Si O O O O O O O Si Si Si O Si O O Si O O Hf Hf Hf Hf Hf O O O Hf Hf O Hf Hf O O O O O O Hf O O O O O O Hf Hf O Hf O O O O O O Hf O O O Hf O Hf O Hf Hf O O O O O Hf O Hf O O O O O Hf Hf O Hf Hf O O O O O O O O O Li Li O O Li Li Li Al O Li O O Al", "tags": "11110010100100000000010111100001010100101010001010110011000111111111001122212222211122112112121211111212111212122212112122121212122112212111212211111111111111", "positions_angstrom": [[6.906, 4.748, 8.825], [3.27, 2.311, 12.044], [2.742, 9.239, 11.231], [10.466, 8.426, 14.191], [0.617, 8.298, 5.51], [5.634, 7.336, 8.19], [6.427, 2.326, 13.183], [6.863, 6.361, 8.64], [1.308, 8.094, 13.362], [8.092, 10.269, 7.586], [0.619, 5.64, 5.645], [4.735, 7.325, 9.531], [3.835, 1.949, 5.019], [0.667, 4.243, 6.475], [4.625, 6.351, 7.364], [8.202, 0.136, 5.991], [4.425, 3.103, 7.261], [7.179, 9.641, 5.179], [0.771, 4.534, 8.074], [8.822, 2.155, 8.22], [4.677, 1.736, 8.099], [5.355, 4.559, 9.323], [8.435, 2.931, 6.853], [3.356, 7.84, 11.779], [7.46, 3.414, 12.552], [4.322, 5.721, 9.855], [4.287, 1.406, 11.205], [1.352, 7.004, 6.105], [7.817, 1.752, 5.868], [5.42, 7.312, 5.018], [9.778, 3.491, 6.153], [10.306, 10.41, 10.153], [3.579, 0.453, 5.662], [9.418, 2.27, 11.234], [2.006, 3.444, 6.043], [4.799, 7.175, 12.228], [9.753, 10.49, 5.511], [1.272, 7.04, 7.739], [1.532, 9.338, 12.342], [5.799, 8.831, 5.584], [6.048, 8.087, 11.839], [2.869, 7.014, 5.557], [3.944, 10.325, 11.349], [7.788, 0.97, 8.634], [6.238, 1.427, 8.423], [0.658, 9.84, 6.007], [7.868, 4.164, 10.001], [2.009, 0.063, 5.452], [0.422, 6.252, 10.118], [0.725, 9.852, 7.616], [7.848, 0.472, 10.187], [9.01, 10.405, 12.528], [3.978, 0.544, 7.24], [3.627, 3.347, 5.865], [0.476, 5.48, 11.566], [2.122, 9.329, 9.76], [5.976, 8.555, 7.177], [4.214, 4.76, 5.266], [7.401, 4.099, 7.376], [0.901, 6.597, 12.74], [9.473, 4.913, 11.926], [4.2, 1.86, 9.66], [8.567, 3.665, 11.394], [1.335, 5.858, 8.844], [9.24, 0.626, 11.1], [4.476, 5.678, 11.477], [1.1, 10.485, 9.108], [1.535, 4.335, 11.561], [4.566, 9.791, 5.101], [4.319, 6.324, 5.761], [1.62, 1.459, 9.134], [2.844, 5.472, 9.318], [6.634, 4.572, 20.45], [9.221, 2.819, 21.549], [3.971, 9.821, 21.542], [2.129, 4.52, 16.22], [9.223, 9.818, 21.546], [8.074, 1.072, 21.974], [5.225, 6.32, 19.966], [2.503, 6.321, 20.161], [1.387, 4.572, 20.453], [5.058, 6.481, 17.854], [4.059, 8.354, 17.382], [10.19, 2.831, 17.85], [9.22, 6.317, 21.548], [5.265, 4.574, 21.925], [0.977, 2.796, 16.253], [2.859, 4.267, 14.382], [0.014, 8.074, 21.915], [3.053, 1.385, 14.746], [8.843, 3.017, 16.246], [1.387, 8.072, 20.445], [1.521, 9.847, 16.483], [8.073, 4.572, 21.977], [6.355, 2.911, 16.393], [0.014, 4.567, 21.923], [6.335, 6.266, 16.33], [1.101, 1.153, 18.315], [2.305, 7.881, 16.45], [2.359, 1.257, 16.512], [1.135, 7.93, 18.25], [6.636, 8.066, 20.447], [0.932, 6.265, 16.148], [2.5, 2.824, 20.165], [6.45, 1.104, 18.327], [4.028, 0.814, 17.579], [6.077, 4.603, 18.295], [10.476, 2.814, 19.967], [5.108, 2.654, 17.883], [7.755, 6.318, 20.155], [6.429, 8.015, 18.313], [5.222, 2.83, 19.966], [6.638, 1.072, 20.447], [2.5, 9.822, 20.154], [10.333, 9.956, 17.675], [5.263, 1.073, 21.914], [7.751, 1.206, 16.194], [5.354, 9.845, 17.879], [8.074, 8.064, 21.974], [3.396, 3.211, 17.099], [7.75, 2.823, 20.16], [2.824, 8.075, 21.972], [6.687, 9.837, 16.416], [3.971, 2.823, 21.551], [9.181, 8.233, 17.617], [1.385, 1.071, 20.447], [7.922, 8.37, 14.491], [2.824, 1.07, 21.973], [1.038, 4.606, 18.224], [10.473, 9.823, 19.961], [5.265, 8.072, 21.918], [7.622, 7.924, 16.352], [7.619, 4.55, 16.778], [2.823, 4.575, 21.982], [3.972, 6.322, 21.551], [10.228, 6.305, 17.828], [5.223, 9.817, 19.958], [3.4, 5.994, 16.896], [7.178, 1.384, 14.273], [8.954, 4.599, 18.259], [10.48, 6.317, 19.968], [9.099, 1.056, 17.912], [0.014, 1.066, 21.921], [7.747, 9.819, 20.165], [9.304, 10.428, 15.673], [2.812, 5.182, 12.588], [6.725, 7.532, 13.444], [2.453, 7.92, 14.499], [8.836, 6.131, 16.187], [6.396, 9.841, 11.471], [10.051, 6.601, 14.667], [1.818, 2.775, 10.48], [3.49, 2.714, 13.733], [5.207, 3.165, 13.832], [4.849, 5.021, 14.307], [5.011, 6.704, 13.739], [5.788, 1.436, 11.928], [9.166, 9.582, 14.071]]}, "structure_after_r2SCAN": {"cell_angstrom": [10.5, 10.5, 27.0], "elements": "Si O Si O O Si Si O Si O O O O Si O Si O O O O Si O Si O O Si Si Si O O O O Si O O Si O O O Si O O O Si O Si O O O O O O O Si Si O O O O O O O Si Si Si O Si O O Si O O Hf Hf Hf Hf Hf O O O Hf Hf O Hf Hf O O O O O O Hf O O O O O O Hf Hf O Hf O O O O O O Hf O O O Hf O Hf O Hf Hf O O O O O Hf O Hf O O O O O Hf Hf O Hf Hf O O O O O O O O O Li Li O O Li Li Li Al O Li O O Al", "tags": "11110010100100000000010111100001010100101010001010110011000111111111001122212222211122112112121211111212111212122212112122121212122112212111212211111111111111", "positions_angstrom": [[6.868, 4.751, 8.8], [3.124, 2.471, 11.916], [2.656, 9.339, 11.225], [10.34, 8.66, 14.22], [0.617, 8.298, 5.51], [5.634, 7.336, 8.19], [6.24, 2.494, 13.087], [6.863, 6.361, 8.64], [1.119, 8.251, 13.32], [8.092, 10.269, 7.586], [0.619, 5.64, 5.645], [4.701, 7.344, 9.506], [3.835, 1.949, 5.019], [0.667, 4.243, 6.475], [4.625, 6.351, 7.364], [8.202, 0.136, 5.991], [4.425, 3.103, 7.261], [7.179, 9.641, 5.179], [0.771, 4.534, 8.074], [8.822, 2.155, 8.22], [4.677, 1.736, 8.099], [5.323, 4.578, 9.342], [8.435, 2.931, 6.853], [3.291, 7.944, 11.752], [7.346, 3.521, 12.496], [4.295, 5.751, 9.853], [4.152, 1.507, 11.168], [1.352, 7.004, 6.105], [7.817, 1.752, 5.868], [5.42, 7.312, 5.018], [9.778, 3.491, 6.153], [10.271, 10.494, 10.128], [3.579, 0.453, 5.662], [9.382, 2.377, 11.226], [2.006, 3.444, 6.043], [4.792, 7.35, 12.114], [9.753, 10.49, 5.511], [1.272, 7.04, 7.739], [1.419, 9.458, 12.296], [5.799, 8.831, 5.584], [6.003, 8.274, 11.637], [2.869, 7.014, 5.557], [3.814, 10.447, 11.425], [7.788, 0.97, 8.634], [6.238, 1.427, 8.423], [0.658, 9.84, 6.007], [7.836, 4.181, 9.961], [2.009, 0.063, 5.452], [0.336, 6.284, 10.072], [0.725, 9.852, 7.616], [7.821, 0.532, 10.201], [8.974, 10.57, 12.515], [3.978, 0.544, 7.24], [3.627, 3.347, 5.865], [0.333, 5.599, 11.556], [2.087, 9.423, 9.739], [5.976, 8.555, 7.177], [4.214, 4.76, 5.266], [7.401, 4.099, 7.376], [0.652, 6.793, 12.688], [9.346, 5.018, 11.915], [4.15, 1.873, 9.617], [8.49, 3.741, 11.374], [1.302, 5.867, 8.84], [9.222, 0.737, 11.077], [4.446, 5.797, 11.478], [1.065, 10.568, 9.072], [1.436, 4.488, 11.652], [4.566, 9.791, 5.101], [4.319, 6.324, 5.761], [1.558, 1.548, 9.097], [2.788, 5.489, 9.374], [6.196, 4.83, 20.306], [8.783, 3.077, 21.405], [3.533, 10.08, 21.398], [1.804, 4.778, 16.034], [8.785, 10.077, 21.402], [7.636, 1.331, 21.83], [4.787, 6.578, 19.822], [2.065, 6.579, 20.017], [0.949, 4.83, 20.309], [4.674, 6.73, 17.717], [3.684, 8.6, 17.24], [9.834, 3.093, 17.697], [8.782, 6.576, 21.404], [4.827, 4.833, 21.781], [0.611, 3.086, 16.084], [2.713, 4.566, 14.281], [-0.423, 8.332, 21.771], [2.73, 1.726, 14.612], [8.472, 3.254, 16.144], [0.95, 8.331, 20.301], [1.197, 10.1, 16.367], [7.635, 4.83, 21.833], [5.986, 3.131, 16.27], [-0.424, 4.826, 21.779], [5.955, 6.497, 16.224], [0.725, 1.428, 18.163], [1.928, 8.127, 16.34], [1.989, 1.53, 16.342], [0.716, 8.191, 18.116], [6.198, 8.325, 20.303], [0.558, 6.488, 16.008], [2.062, 3.082, 20.021], [6.059, 1.342, 18.192], [3.672, 1.059, 17.372], [5.682, 4.841, 18.167], [10.038, 3.072, 19.823], [4.714, 2.896, 17.734], [7.317, 6.576, 20.011], [6.033, 8.27, 18.185], [4.784, 3.088, 19.822], [6.2, 1.33, 20.303], [2.062, 10.081, 20.01], [9.968, 10.203, 17.529], [4.826, 1.332, 21.77], [7.398, 1.438, 16.133], [4.979, 10.086, 17.719], [7.636, 8.323, 21.83], [2.992, 3.461, 17.006], [7.312, 3.082, 20.016], [2.386, 8.334, 21.828], [6.339, 10.06, 16.275], [3.533, 3.082, 21.407], [8.781, 8.475, 17.46], [0.947, 1.33, 20.303], [7.774, 8.581, 14.383], [2.386, 1.328, 21.829], [0.638, 4.856, 18.098], [10.035, 10.081, 19.817], [4.827, 8.33, 21.774], [7.242, 8.148, 16.19], [7.242, 4.788, 16.668], [2.386, 4.833, 21.838], [3.534, 6.581, 21.407], [9.84, 6.542, 17.675], [4.785, 10.076, 19.814], [2.978, 6.245, 16.859], [6.928, 1.545, 14.204], [8.556, 4.853, 18.147], [10.042, 6.575, 19.824], [8.728, 1.306, 17.827], [-0.424, 1.325, 21.777], [7.309, 10.077, 20.021], [9.029, 10.677, 15.627], [2.691, 5.54, 12.505], [6.803, 7.709, 13.156], [2.293, 8.024, 14.422], [8.46, 6.347, 16.053], [6.344, 10.047, 11.334], [9.692, 6.846, 14.552], [1.706, 2.91, 10.412], [3.271, 3.0, 13.572], [5.014, 3.37, 13.679], [4.74, 5.251, 14.117], [5.11, 6.95, 13.634], [5.658, 1.57, 11.855], [9.023, 9.804, 14.057]]}, "run_times": ["melt and quench of 2 cells with the learned potential PET-MAD, 64 runs (158 atoms): 1,994 to 8,509 s each on 4 vCPUs (AMD EPYC, Intel Xeon).", "r²SCAN relaxation, 126 runs (158 atoms): 89 to 1,089 s each on 16 vCPUs (AMD EPYC, Intel Xeon).", "HSE06 single point, 4 runs (158 atoms): 384 to 628 s each on 16 vCPUs (AMD EPYC, Intel Xeon)."]}